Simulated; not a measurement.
{"material": "amorphous Ca₀.₆Al₀.₄O₁.₂ on 4H-SiC", "family": "amorphous insulators on GaN and silicon carbide", "design": {"channel": "4H-SiC", "host": "Ca", "guest": "Al", "share": 0.4, "nitrogen": 0}, "what": "one periodic stack of amorphous Ca₀.₆Al₀.₄O₁.₂ and 4H-SiC(0001), with two interfaces", "formula": "Al20Ca30C120H24O72Si120", "method": "Quenched from the melt with the learned potential PET-MAD, and partly relaxed in r²SCAN with the channel's inner planes held. The barriers use this stack's line-up, HSE06 edges for the channel, and dielectric-dependent PBE0 edges for the vibrating glass. The channel is two mirrored halves, whose backs are capped with hydrogen and face each other across a gap.", "check_against_measurements": {"summary": "Barriers for holes were compared with 18 photoemission values from three groups, mostly of simple oxides on GaN. A change of insulator within one group's values was 0.63 eV off, against 1.03 eV for predicting no change, but among the metal oxides alone it was hardly better than predicting no change. Barriers for electrons failed the same check (1.6 eV off, no better than no change), and oxynitrides, the interface's own dipole and the other properties are unchecked.", "properties": {"barrier for holes": {"bar": "missed, with an error in a change of 0.63 eV, where 0.5 was allowed and predicting no change gives 1.03", "least_change_taken_as_resolved": "0.65 eV"}}, "failed": {"barrier for electrons": "an error in a change of 1.63 eV, against a bar of 0.50 and 1.60 for predicting no change"}}, "known_limit": "Against 12 measured cases on GaN and SiC, ten of this method's conduction edges were within about 0.8 eV, as often high as low. MgO's was about 3 eV too low, and that of an oxide of Al and Ti 1.5 eV too high. So a change in the barrier for electrons between insulators was no better than predicting none.", "caveats": ["By our own rule, a cell is partly crystallised if its cations' strongest Bragg peak is over half a perfect crystal's. Glassy ones have 0.15 to 0.4 of it, and some lie between.", "The hybrid's gaps of these glasses can miss those of real films by about 2 eV either way. Silica's is 9.9 eV against a measured 8.9 (Afanas'ev and Stesmans, 2000), and MgO's barriers on GaN are 2.3 eV for holes and 0.1 for electrons, against a measured 1.2 and 2.8 (Supardan and colleagues, 2019)."], "quench_ps": 13.8, "partly_crystallised": false, "strongest_bragg_peak_of_the_cations": 0.282, "barriers_ev": {"electrons": 0.487, "holes": 2.372}, "r2scan_gap_at_one_k_point_ev": 1.804, "largest_force_left_ev_angstrom": 0.104, "structure_from_learned_potential": {"lattice_angstrom": [[9.228, 5.328, 0.0], [-9.228, 5.328, 0.0], [0.0, 0.0, 49.787]], "sites_fractional": [["Si", 0.0006, 0.5002, 0.55], ["Si", 0.1653, 0.8361, 0.5512], ["Si", 0.9992, 0.9993, 0.5504], ["Si", 0.1638, 0.3359, 0.5502], ["Si", 0.342, 0.6724, 0.5508], ["Si", 0.3357, 0.1679, 0.5529], ["Si", 0.4935, 0.4957, 0.5527], ["Si", 0.6683, 0.8372, 0.5511], ["Si", 0.5023, 0.0032, 0.5508], ["Si", 0.6722, 0.3414, 0.5512], ["Si", 0.8326, 0.6665, 0.5495], ["Si", 0.8346, 0.1682, 0.5508], ["C", 0.1698, 0.6695, 0.5391], ["C", 0.3339, 0.0007, 0.5388], ["C", 0.1677, 0.1676, 0.539], ["C", 0.3328, 0.5016, 0.538], ["C", 0.505, 0.8387, 0.5376], ["C", 0.5012, 0.3341, 0.5389], ["C", 0.6641, 0.667, 0.5393], ["C", 0.8338, 0.0014, 0.5381], ["C", 0.6682, 0.1706, 0.5387], ["C", 0.8363, 0.5037, 0.5371], ["C", 0.9997, 0.8339, 0.5375], ["C", 0.9976, 0.3337, 0.5371], ["Si", 0.1674, 0.6673, 0.5004], ["Si", 0.3334, 0.0003, 0.5004], ["Si", 0.1672, 0.1668, 0.5005], ["Si", 0.3334, 0.5002, 0.5002], ["Si", 0.5011, 0.8343, 0.4998], ["Si", 0.4999, 0.3333, 0.5007], ["Si", 0.6656, 0.6665, 0.5005], ["Si", 0.8332, 0.0001, 0.4999], ["Si", 0.6668, 0.1674, 0.5003], ["Si", 0.8336, 0.5004, 0.4996], ["Si", 0.0001, 0.8334, 0.4997], ["Si", 0.9993, 0.3332, 0.4996], ["C", 0.1667, 0.5, 0.4873], ["C", 0.3333, 0.8333, 0.4873], ["C", 0.1667, 1.0, 0.4873], ["C", 0.3333, 0.3333, 0.4873], ["C", 0.5, 0.6667, 0.4873], ["C", 0.5, 0.1667, 0.4873], ["C", 0.6667, 0.5, 0.4873], ["C", 0.8333, 0.8333, 0.4873], ["C", 0.6667, 1.0, 0.4873], ["C", 0.8333, 0.3333, 0.4873], ["C", 0.0, 0.6667, 0.4873], ["C", 0.0, 0.1667, 0.4873], ["Si", 0.1667, 0.5, 0.4493], ["Si", 0.3333, 0.8333, 0.4493], ["Si", 0.1667, 1.0, 0.4493], ["Si", 0.3333, 0.3333, 0.4493], ["Si", 0.5, 0.6667, 0.4493], ["Si", 0.5, 0.1667, 0.4493], ["Si", 0.6667, 0.5, 0.4493], ["Si", 0.8333, 0.8333, 0.4493], ["Si", 0.6667, 1.0, 0.4493], ["Si", 0.8333, 0.3333, 0.4493], ["Si", 0.0, 0.6667, 0.4493], ["Si", 0.0, 0.1667, 0.4493], ["C", 0.1667, 0.6667, 0.4366], ["C", 0.3333, 0.0, 0.4366], ["C", 0.1667, 0.1667, 0.4366], ["C", 0.3333, 0.5, 0.4366], ["C", 0.5, 0.8333, 0.4366], ["C", 0.5, 0.3333, 0.4366], ["C", 0.6667, 0.6667, 0.4366], ["C", 0.8333, 0.0, 0.4366], ["C", 0.6667, 0.1667, 0.4366], ["C", 0.8333, 0.5, 0.4366], ["C", 0.0, 0.8333, 0.4366], ["C", 0.0, 0.3333, 0.4366], ["Si", 0.1667, 0.6667, 0.3987], ["Si", 0.3333, 0.0, 0.3987], ["Si", 0.1667, 0.1667, 0.3987], ["Si", 0.3333, 0.5, 0.3987], ["Si", 0.5, 0.8333, 0.3987], ["Si", 0.5, 0.3333, 0.3987], ["Si", 0.6667, 0.6667, 0.3987], ["Si", 0.8333, 0.0, 0.3987], ["Si", 0.6667, 0.1667, 0.3987], ["Si", 0.8333, 0.5, 0.3987], ["Si", 0.0, 0.8333, 0.3987], ["Si", 0.0, 0.3333, 0.3987], ["C", 1.0, 0.5, 0.3862], ["C", 0.1667, 0.8333, 0.3862], ["C", 0.0, 0.0, 0.3862], ["C", 0.1667, 0.3333, 0.3862], ["C", 0.3333, 0.6667, 0.3862], ["C", 0.3333, 0.1667, 0.3862], ["C", 0.5, 0.5, 0.3862], ["C", 0.6667, 0.8333, 0.3862], ["C", 0.5, 1.0, 0.3862], ["C", 0.6667, 0.3333, 0.3862], ["C", 0.8333, 0.6667, 0.3862], ["C", 0.8333, 0.1667, 0.3862], ["Si", 1.0, 0.5, 0.3481], ["Si", 0.1667, 0.8333, 0.3481], ["Si", 0.0, 0.0, 0.3481], ["Si", 0.1667, 0.3333, 0.3481], ["Si", 0.3333, 0.6667, 0.3481], ["Si", 0.3333, 0.1667, 0.3481], ["Si", 0.5, 0.5, 0.3481], ["Si", 0.6667, 0.8333, 0.3481], ["Si", 0.5, 1.0, 0.3481], ["Si", 0.6667, 0.3333, 0.3481], ["Si", 0.8333, 0.6667, 0.3481], ["Si", 0.8333, 0.1667, 0.3481], ["C", 0.1667, 0.6667, 0.3355], ["C", 0.3333, 0.0, 0.3355], ["C", 0.1667, 0.1667, 0.3355], ["C", 0.3333, 0.5, 0.3355], ["C", 0.5, 0.8333, 0.3355], ["C", 0.5, 0.3333, 0.3355], ["C", 0.6667, 0.6667, 0.3355], ["C", 0.8333, 0.0, 0.3355], ["C", 0.6667, 0.1667, 0.3355], ["C", 0.8333, 0.5, 0.3355], ["C", 0.0, 0.8333, 0.3355], ["C", 0.0, 0.3333, 0.3355], ["H", 0.1667, 0.6667, 0.314], ["H", 0.3333, 0.0, 0.314], ["H", 0.1667, 0.1667, 0.314], ["H", 0.3333, 0.5, 0.314], ["H", 0.5, 0.8333, 0.314], ["H", 0.5, 0.3333, 0.314], ["H", 0.6667, 0.6667, 0.314], ["H", 0.8333, 0.0, 0.314], ["H", 0.6667, 0.1667, 0.314], ["H", 0.8333, 0.5, 0.314], ["H", 0.0, 0.8333, 0.314], ["H", 0.0, 0.3333, 0.314], ["Si", 0.9995, 0.5005, 0.9996], ["Si", 0.1698, 0.8328, 0.0009], ["Si", 0.0001, 0.9998, 0.0007], ["Si", 0.17, 0.3376, 0.001], ["Si", 0.3351, 0.6679, 0.9994], ["Si", 0.3311, 0.1668, 0.9994], ["Si", 0.5029, 0.5034, 0.9996], ["Si", 0.6678, 0.8333, 0.9992], ["Si", 0.5013, 0.0006, 0.0004], ["Si", 0.666, 0.3323, 0.9997], ["Si", 0.833, 0.6656, 0.0014], ["Si", 0.8363, 0.1685, 0.999], ["C", 0.1671, 0.6654, 0.0126], ["C", 0.3344, 0.0025, 0.0127], ["C", 0.1665, 0.1669, 0.013], ["C", 0.337, 0.5033, 0.0124], ["C", 0.5017, 0.834, 0.0124], ["C", 0.499, 0.3334, 0.0114], ["C", 0.6673, 0.6675, 0.0132], ["C", 0.8338, 0.0009, 0.0118], ["C", 0.6685, 0.167, 0.0123], ["C", 0.8323, 0.4988, 0.0128], ["C", 0.0018, 0.8336, 0.0125], ["C", 0.0012, 0.3347, 0.0125], ["Si", 0.1667, 0.6661, 0.0505], ["Si", 0.3336, 0.0007, 0.0506], ["Si", 0.1666, 0.1666, 0.0508], ["Si", 0.3343, 0.5011, 0.0505], ["Si", 0.5004, 0.8333, 0.0504], ["Si", 0.4998, 0.3333, 0.0502], ["Si", 0.6663, 0.6667, 0.0508], ["Si", 0.8332, 0.0004, 0.0503], ["Si", 0.6672, 0.1667, 0.0504], ["Si", 0.833, 0.4995, 0.0506], ["Si", 0.0004, 0.8335, 0.0507], ["Si", 0.9999, 0.3335, 0.0504], ["C", 0.1667, 0.5, 0.0631], ["C", 0.3333, 0.8333, 0.0631], ["C", 0.1667, 1.0, 0.0631], ["C", 0.3333, 0.3333, 0.0631], ["C", 0.5, 0.6667, 0.0631], ["C", 0.5, 0.1667, 0.0631], ["C", 0.6667, 0.5, 0.0631], ["C", 0.8333, 0.8333, 0.0631], ["C", 0.6667, 1.0, 0.0631], ["C", 0.8333, 0.3333, 0.0631], ["C", 0.0, 0.6667, 0.0631], ["C", 0.0, 0.1667, 0.0631], ["Si", 0.1667, 0.5, 0.1011], ["Si", 0.3333, 0.8333, 0.1011], ["Si", 0.1667, 1.0, 0.1011], ["Si", 0.3333, 0.3333, 0.1011], ["Si", 0.5, 0.6667, 0.1011], ["Si", 0.5, 0.1667, 0.1011], ["Si", 0.6667, 0.5, 0.1011], ["Si", 0.8333, 0.8333, 0.1011], ["Si", 0.6667, 1.0, 0.1011], ["Si", 0.8333, 0.3333, 0.1011], ["Si", 0.0, 0.6667, 0.1011], ["Si", 0.0, 0.1667, 0.1011], ["C", 0.1667, 0.6667, 0.1138], ["C", 0.3333, 0.0, 0.1138], ["C", 0.1667, 0.1667, 0.1138], ["C", 0.3333, 0.5, 0.1138], ["C", 0.5, 0.8333, 0.1138], ["C", 0.5, 0.3333, 0.1138], ["C", 0.6667, 0.6667, 0.1138], ["C", 0.8333, 0.0, 0.1138], ["C", 0.6667, 0.1667, 0.1138], ["C", 0.8333, 0.5, 0.1138], ["C", 0.0, 0.8333, 0.1138], ["C", 0.0, 0.3333, 0.1138], ["Si", 0.1667, 0.6667, 0.1517], ["Si", 0.3333, 0.0, 0.1517], ["Si", 0.1667, 0.1667, 0.1517], ["Si", 0.3333, 0.5, 0.1517], ["Si", 0.5, 0.8333, 0.1517], ["Si", 0.5, 0.3333, 0.1517], ["Si", 0.6667, 0.6667, 0.1517], ["Si", 0.8333, 0.0, 0.1517], ["Si", 0.6667, 0.1667, 0.1517], ["Si", 0.8333, 0.5, 0.1517], ["Si", 0.0, 0.8333, 0.1517], ["Si", 0.0, 0.3333, 0.1517], ["C", 1.0, 0.5, 0.1643], ["C", 0.1667, 0.8333, 0.1643], ["C", 0.0, 0.0, 0.1643], ["C", 0.1667, 0.3333, 0.1643], ["C", 0.3333, 0.6667, 0.1643], ["C", 0.3333, 0.1667, 0.1643], ["C", 0.5, 0.5, 0.1643], ["C", 0.6667, 0.8333, 0.1643], ["C", 0.5, 1.0, 0.1643], ["C", 0.6667, 0.3333, 0.1643], ["C", 0.8333, 0.6667, 0.1643], ["C", 0.8333, 0.1667, 0.1643], ["Si", 1.0, 0.5, 0.2023], ["Si", 0.1667, 0.8333, 0.2023], ["Si", 0.0, 0.0, 0.2023], ["Si", 0.1667, 0.3333, 0.2023], ["Si", 0.3333, 0.6667, 0.2023], ["Si", 0.3333, 0.1667, 0.2023], ["Si", 0.5, 0.5, 0.2023], ["Si", 0.6667, 0.8333, 0.2023], ["Si", 0.5, 1.0, 0.2023], ["Si", 0.6667, 0.3333, 0.2023], ["Si", 0.8333, 0.6667, 0.2023], ["Si", 0.8333, 0.1667, 0.2023], ["C", 0.1667, 0.6667, 0.215], ["C", 0.3333, 0.0, 0.215], ["C", 0.1667, 0.1667, 0.215], ["C", 0.3333, 0.5, 0.215], ["C", 0.5, 0.8333, 0.215], ["C", 0.5, 0.3333, 0.215], ["C", 0.6667, 0.6667, 0.215], ["C", 0.8333, 0.0, 0.215], ["C", 0.6667, 0.1667, 0.215], ["C", 0.8333, 0.5, 0.215], ["C", 0.0, 0.8333, 0.215], ["C", 0.0, 0.3333, 0.215], ["H", 0.1667, 0.6667, 0.2365], ["H", 0.3333, 0.0, 0.2365], ["H", 0.1667, 0.1667, 0.2365], ["H", 0.3333, 0.5, 0.2365], ["H", 0.5, 0.8333, 0.2365], ["H", 0.5, 0.3333, 0.2365], ["H", 0.6667, 0.6667, 0.2365], ["H", 0.8333, 0.0, 0.2365], ["H", 0.6667, 0.1667, 0.2365], ["H", 0.8333, 0.5, 0.2365], ["H", 0.0, 0.8333, 0.2365], ["H", 0.0, 0.3333, 0.2365], ["Ca", 0.6476, 0.6395, 0.611], ["O", 0.0386, 0.1138, 0.7425], ["O", 0.9218, 0.8117, 0.8298], ["O", 0.7998, 0.4884, 0.7569], ["Ca", 0.2534, 0.271, 0.6146], ["O", 0.3245, 0.3609, 0.7407], ["O", 0.1721, 0.5148, 0.748], ["O", 0.8415, 0.1834, 0.9659], ["O", 0.1635, 0.7657, 0.8441], ["O", 0.7157, 0.6646, 0.9188], ["Ca", 0.7164, 0.4539, 0.9008], ["Al", 0.9812, 0.8152, 0.6018], ["O", 0.8404, 0.2073, 0.7499], ["O", 0.8009, 0.3067, 0.9188], ["Ca", 0.4808, 0.1459, 0.9348], ["O", 0.3386, 0.8797, 0.9198], ["Al", 0.0113, 0.9585, 0.654], ["O", 0.1461, 0.3389, 0.5823], ["Al", 0.5036, 0.8042, 0.7122], ["O", 0.4853, 0.9905, 0.9676], ["O", 0.3865, 0.8196, 0.6289], ["O", 0.2243, 0.5486, 0.8078], ["O", 0.9753, 0.5964, 0.8096], ["Al", 0.2466, 0.4498, 0.7238], ["O", 0.992, 0.2171, 0.7968], ["Al", 0.679, 0.6727, 0.9525], ["O", 0.983, 0.6735, 0.6228], ["O", 0.5197, 0.8597, 0.6792], ["O", 0.3835, 0.3485, 0.6536], ["O", 0.6701, 0.3233, 0.9667], ["Ca", 0.6627, 0.1972, 0.6135], ["O", 0.9892, 0.1678, 0.6232], ["Al", 0.7193, 0.8115, 0.7511], ["O", 0.8772, 0.8717, 0.6268], ["Ca", 0.8965, 0.1513, 0.9138], ["Ca", 0.8854, 0.5873, 0.6635], ["O", 0.185, 0.0371, 0.642], ["O", 0.9942, 0.4895, 0.5832], ["O", 0.2775, 0.8302, 0.7931], ["Al", 0.2272, 0.1745, 0.7458], ["O", 0.8096, 0.7253, 0.7361], ["O", 0.1611, 0.4479, 0.6311], ["O", 0.9515, 0.8061, 0.6757], ["Al", 0.9681, 0.6815, 0.8401], ["O", 0.2575, 0.1254, 0.7779], ["O", 0.6774, 0.9823, 0.6295], ["Ca", 0.292, 0.9417, 0.7537], ["O", 0.4783, 0.313, 0.9088], ["O", 0.6887, 0.8827, 0.7217], ["O", 0.7009, 0.3652, 0.5835], ["Al", 0.5703, 0.4515, 0.6583], ["O", 0.8882, 0.6081, 0.871], ["Al", 0.8479, 0.0123, 0.607], ["O", 0.3365, 0.6799, 0.9666], ["O", 0.3935, 0.8309, 0.734], ["Ca", 0.9305, 0.0381, 0.8293], ["O", 0.8271, 0.6698, 0.9684], ["Ca", 0.9681, 0.4169, 0.7755], ["Ca", 0.8262, 0.6747, 0.7866], ["Al", 0.9178, 0.1168, 0.7675], ["O", 0.1407, 0.213, 0.9213], ["O", 0.0668, 0.8931, 0.8999], ["Ca", 0.3796, 0.4196, 0.929], ["O", 0.1471, 0.8389, 0.5844], ["Ca", 0.1538, 0.1155, 0.8818], ["Ca", 0.3428, 0.5431, 0.6623], ["Ca", 0.0204, 0.9217, 0.7144], ["O", 0.9625, 0.0525, 0.6775], ["O", 0.4796, 0.4874, 0.5848], ["O", 0.5761, 0.6608, 0.7663], ["O", 0.8213, 0.931, 0.7771], ["Al", 0.8311, 0.3351, 0.9529], ["O", 0.6991, 0.4733, 0.6327], ["Al", 0.5922, 0.0211, 0.6604], ["Ca", 0.011, 0.8256, 0.9418], ["Ca", 0.7339, 0.3132, 0.7145], ["O", 0.9801, 0.4888, 0.9669], ["O", 0.8365, 0.6633, 0.5832], ["O", 0.9768, 0.9729, 0.5834], ["Ca", 0.3714, 0.6829, 0.7717], ["Ca", 0.9816, 0.2799, 0.6603], ["Al", 0.175, 0.6788, 0.8133], ["O", 0.8832, 0.369, 0.626], ["Al", 0.1536, 0.1719, 0.9544], ["O", 0.2641, 0.0821, 0.7204], ["Al", 0.0115, 0.3319, 0.6057], ["O", 0.6702, 0.8513, 0.5857], ["O", 0.739, 0.1561, 0.6815], ["O", 0.0122, 0.008, 0.9671], ["Al", 0.3381, 0.8317, 0.9525], ["O", 0.9052, 0.0381, 0.8768], ["Ca", 0.8806, 0.1256, 0.7114], ["O", 0.6073, 0.4055, 0.6909], ["O", 0.5095, 0.0018, 0.5843], ["Al", 0.5124, 0.8572, 0.6032], ["Al", 0.8995, 0.623, 0.7332], ["O", 0.5012, 0.109, 0.6491], ["O", 0.9226, 0.5336, 0.7056], ["Ca", 0.1664, 0.6519, 0.7143], ["Ca", 0.1701, 0.7704, 0.8885], ["O", 0.8411, 0.1631, 0.5842], ["Ca", 0.3267, 0.9943, 0.6158], ["O", 0.1827, 0.3341, 0.9684], ["O", 0.1403, 0.4056, 0.695], ["O", 0.0755, 0.7649, 0.7394], ["Ca", 0.225, 0.3241, 0.8043], ["O", 0.4126, 0.6079, 0.711], ["O", 0.3146, 0.1681, 0.9656], ["O", 0.1823, 0.8304, 0.9679], ["O", 0.3362, 0.1613, 0.5853], ["O", 0.588, 0.6256, 0.6559], ["Ca", 0.558, 0.5158, 0.7283], ["Ca", 0.7282, 0.8432, 0.6695], ["Ca", 0.1837, 0.6483, 0.6116], ["Ca", 0.3548, 0.156, 0.6762], ["O", 0.52, 0.5197, 0.9663], ["O", 0.6742, 0.8217, 0.9665], ["Ca", 0.2099, 0.9878, 0.8146], ["Al", 0.8464, 0.498, 0.6066], ["O", 0.1735, 0.1502, 0.8369], ["Ca", 0.8484, 0.8024, 0.8811], ["O", 0.3717, 0.6993, 0.583]]}, "structure_after_r2scan": {"lattice_angstrom": [[9.228, 5.328, 0.0], [-9.228, 5.328, 0.0], [0.0, 0.0, 49.787]], "sites_fractional": [["Si", 0.9991, 0.4979, 0.5497], ["Si", 0.1636, 0.8339, 0.5509], ["Si", 0.9976, 0.997, 0.5502], ["Si", 0.1625, 0.3341, 0.5499], ["Si", 0.3403, 0.6704, 0.5505], ["Si", 0.3342, 0.1661, 0.5525], ["Si", 0.4917, 0.4934, 0.5522], ["Si", 0.6668, 0.8353, 0.5507], ["Si", 0.5006, 0.0012, 0.5505], ["Si", 0.6706, 0.3389, 0.5508], ["Si", 0.8313, 0.6643, 0.5492], ["Si", 0.8333, 0.1663, 0.5504], ["C", 0.1684, 0.6677, 0.5391], ["C", 0.3325, 0.9989, 0.5387], ["C", 0.1662, 0.166, 0.5389], ["C", 0.3313, 0.4999, 0.5379], ["C", 0.5035, 0.8369, 0.5374], ["C", 0.5001, 0.3323, 0.5387], ["C", 0.6631, 0.6653, 0.5392], ["C", 0.8328, 0.9998, 0.5379], ["C", 0.6668, 0.1685, 0.5386], ["C", 0.835, 0.5017, 0.537], ["C", 0.9983, 0.8321, 0.5374], ["C", 0.9965, 0.332, 0.5369], ["Si", 0.1671, 0.6669, 0.5004], ["Si", 0.3332, 0.9998, 0.5004], ["Si", 0.1669, 0.1665, 0.5005], ["Si", 0.333, 0.4999, 0.5001], ["Si", 0.5009, 0.834, 0.4998], ["Si", 0.4997, 0.3329, 0.5006], ["Si", 0.6654, 0.6662, 0.5004], ["Si", 0.833, 0.9999, 0.4999], ["Si", 0.6665, 0.1671, 0.5003], ["Si", 0.8335, 0.5001, 0.4995], ["Si", 0.9999, 0.8331, 0.4997], ["Si", 0.9991, 0.3329, 0.4996], ["C", 0.1667, 0.5, 0.4873], ["C", 0.3333, 0.8333, 0.4873], ["C", 0.1667, 1.0, 0.4873], ["C", 0.3333, 0.3333, 0.4873], ["C", 0.5, 0.6667, 0.4873], ["C", 0.5, 0.1667, 0.4873], ["C", 0.6667, 0.5, 0.4873], ["C", 0.8333, 0.8333, 0.4873], ["C", 0.6667, 1.0, 0.4873], ["C", 0.8333, 0.3333, 0.4873], ["C", 0.0, 0.6667, 0.4873], ["C", 0.0, 0.1667, 0.4873], ["Si", 0.1667, 0.5, 0.4493], ["Si", 0.3333, 0.8333, 0.4493], ["Si", 0.1667, 1.0, 0.4493], ["Si", 0.3333, 0.3333, 0.4493], ["Si", 0.5, 0.6667, 0.4493], ["Si", 0.5, 0.1667, 0.4493], ["Si", 0.6667, 0.5, 0.4493], ["Si", 0.8333, 0.8333, 0.4493], ["Si", 0.6667, 1.0, 0.4493], ["Si", 0.8333, 0.3333, 0.4493], ["Si", 0.0, 0.6667, 0.4493], ["Si", 0.0, 0.1667, 0.4493], ["C", 0.1667, 0.6667, 0.4366], ["C", 0.3333, 0.0, 0.4366], ["C", 0.1667, 0.1667, 0.4366], ["C", 0.3333, 0.5, 0.4366], ["C", 0.5, 0.8333, 0.4366], ["C", 0.5, 0.3333, 0.4366], ["C", 0.6667, 0.6667, 0.4366], ["C", 0.8333, 0.0, 0.4366], ["C", 0.6667, 0.1667, 0.4366], ["C", 0.8333, 0.5, 0.4366], ["C", 0.0, 0.8333, 0.4366], ["C", 0.0, 0.3333, 0.4366], ["Si", 0.1667, 0.6667, 0.3987], ["Si", 0.3333, 0.0, 0.3987], ["Si", 0.1667, 0.1667, 0.3987], ["Si", 0.3333, 0.5, 0.3987], ["Si", 0.5, 0.8333, 0.3987], ["Si", 0.5, 0.3333, 0.3987], ["Si", 0.6667, 0.6667, 0.3987], ["Si", 0.8333, 0.0, 0.3987], ["Si", 0.6667, 0.1667, 0.3987], ["Si", 0.8333, 0.5, 0.3987], ["Si", 0.0, 0.8333, 0.3987], ["Si", 0.0, 0.3333, 0.3987], ["C", 1.0, 0.5, 0.3862], ["C", 0.1667, 0.8333, 0.3862], ["C", 0.0, 0.0, 0.3862], ["C", 0.1667, 0.3333, 0.3862], ["C", 0.3333, 0.6667, 0.3862], ["C", 0.3333, 0.1667, 0.3862], ["C", 0.5, 0.5, 0.3862], ["C", 0.6667, 0.8333, 0.3862], ["C", 0.5, 1.0, 0.3862], ["C", 0.6667, 0.3333, 0.3862], ["C", 0.8333, 0.6667, 0.3862], ["C", 0.8333, 0.1667, 0.3862], ["Si", 1.0, 0.5, 0.3481], ["Si", 0.1667, 0.8333, 0.3481], ["Si", 0.0, 0.0, 0.3481], ["Si", 0.1667, 0.3333, 0.3481], ["Si", 0.3333, 0.6667, 0.3481], ["Si", 0.3333, 0.1667, 0.3481], ["Si", 0.5, 0.5, 0.3481], ["Si", 0.6667, 0.8333, 0.3481], ["Si", 0.5, 1.0, 0.3481], ["Si", 0.6667, 0.3333, 0.3481], ["Si", 0.8333, 0.6667, 0.3481], ["Si", 0.8333, 0.1667, 0.3481], ["C", 0.1667, 0.6667, 0.3355], ["C", 0.3333, 0.0, 0.3355], ["C", 0.1667, 0.1667, 0.3355], ["C", 0.3333, 0.5, 0.3355], ["C", 0.5, 0.8333, 0.3355], ["C", 0.5, 0.3333, 0.3355], ["C", 0.6667, 0.6667, 0.3355], ["C", 0.8333, 0.0, 0.3355], ["C", 0.6667, 0.1667, 0.3355], ["C", 0.8333, 0.5, 0.3355], ["C", 0.0, 0.8333, 0.3355], ["C", 0.0, 0.3333, 0.3355], ["H", 0.1667, 0.6667, 0.314], ["H", 0.3333, 0.0, 0.314], ["H", 0.1667, 0.1667, 0.314], ["H", 0.3333, 0.5, 0.314], ["H", 0.5, 0.8333, 0.314], ["H", 0.5, 0.3333, 0.314], ["H", 0.6667, 0.6667, 0.314], ["H", 0.8333, 0.0, 0.314], ["H", 0.6667, 0.1667, 0.314], ["H", 0.8333, 0.5, 0.314], ["H", 0.0, 0.8333, 0.314], ["H", 0.0, 0.3333, 0.314], ["Si", 0.9985, 0.4992, 0.9993], ["Si", 0.1691, 0.8318, 0.0006], ["Si", 0.9983, 0.9978, 0.0006], ["Si", 0.1687, 0.3364, 0.0006], ["Si", 0.334, 0.6667, 0.9991], ["Si", 0.3302, 0.1657, 0.9993], ["Si", 0.502, 0.5019, 0.9996], ["Si", 0.6667, 0.8321, 0.9991], ["Si", 0.5005, 0.9992, 0.0003], ["Si", 0.6654, 0.3311, 0.9996], ["Si", 0.8321, 0.6642, 0.0012], ["Si", 0.8353, 0.1668, 0.999], ["C", 0.1661, 0.6643, 0.0124], ["C", 0.3337, 0.0015, 0.0125], ["C", 0.1653, 0.1658, 0.0127], ["C", 0.3357, 0.5019, 0.0121], ["C", 0.5009, 0.8327, 0.0123], ["C", 0.4984, 0.3322, 0.0113], ["C", 0.6666, 0.6665, 0.0132], ["C", 0.8327, 0.9995, 0.0118], ["C", 0.6676, 0.1658, 0.0122], ["C", 0.8318, 0.498, 0.0127], ["C", 0.0011, 0.8323, 0.0123], ["C", 0.0008, 0.3338, 0.0123], ["Si", 0.1664, 0.6657, 0.0504], ["Si", 0.3334, 0.0006, 0.0505], ["Si", 0.1664, 0.1664, 0.0506], ["Si", 0.334, 0.5009, 0.0504], ["Si", 0.5003, 0.833, 0.0503], ["Si", 0.4997, 0.333, 0.0501], ["Si", 0.6662, 0.6665, 0.0507], ["Si", 0.8329, 0.0001, 0.0503], ["Si", 0.667, 0.1663, 0.0503], ["Si", 0.8329, 0.4993, 0.0505], ["Si", 0.0003, 0.8331, 0.0506], ["Si", 1.0, 0.3334, 0.0503], ["C", 0.1667, 0.5, 0.0631], ["C", 0.3333, 0.8333, 0.0631], ["C", 0.1667, 1.0, 0.0631], ["C", 0.3333, 0.3333, 0.0631], ["C", 0.5, 0.6667, 0.0631], ["C", 0.5, 0.1667, 0.0631], ["C", 0.6667, 0.5, 0.0631], ["C", 0.8333, 0.8333, 0.0631], ["C", 0.6667, 1.0, 0.0631], ["C", 0.8333, 0.3333, 0.0631], ["C", 0.0, 0.6667, 0.0631], ["C", 0.0, 0.1667, 0.0631], ["Si", 0.1667, 0.5, 0.1011], ["Si", 0.3333, 0.8333, 0.1011], ["Si", 0.1667, 1.0, 0.1011], ["Si", 0.3333, 0.3333, 0.1011], ["Si", 0.5, 0.6667, 0.1011], ["Si", 0.5, 0.1667, 0.1011], ["Si", 0.6667, 0.5, 0.1011], ["Si", 0.8333, 0.8333, 0.1011], ["Si", 0.6667, 1.0, 0.1011], ["Si", 0.8333, 0.3333, 0.1011], ["Si", 0.0, 0.6667, 0.1011], ["Si", 0.0, 0.1667, 0.1011], ["C", 0.1667, 0.6667, 0.1138], ["C", 0.3333, 0.0, 0.1138], ["C", 0.1667, 0.1667, 0.1138], ["C", 0.3333, 0.5, 0.1138], ["C", 0.5, 0.8333, 0.1138], ["C", 0.5, 0.3333, 0.1138], ["C", 0.6667, 0.6667, 0.1138], ["C", 0.8333, 0.0, 0.1138], ["C", 0.6667, 0.1667, 0.1138], ["C", 0.8333, 0.5, 0.1138], ["C", 0.0, 0.8333, 0.1138], ["C", 0.0, 0.3333, 0.1138], ["Si", 0.1667, 0.6667, 0.1517], ["Si", 0.3333, 0.0, 0.1517], ["Si", 0.1667, 0.1667, 0.1517], ["Si", 0.3333, 0.5, 0.1517], ["Si", 0.5, 0.8333, 0.1517], ["Si", 0.5, 0.3333, 0.1517], ["Si", 0.6667, 0.6667, 0.1517], ["Si", 0.8333, 0.0, 0.1517], ["Si", 0.6667, 0.1667, 0.1517], ["Si", 0.8333, 0.5, 0.1517], ["Si", 0.0, 0.8333, 0.1517], ["Si", 0.0, 0.3333, 0.1517], ["C", 1.0, 0.5, 0.1643], ["C", 0.1667, 0.8333, 0.1643], ["C", 0.0, 0.0, 0.1643], ["C", 0.1667, 0.3333, 0.1643], ["C", 0.3333, 0.6667, 0.1643], ["C", 0.3333, 0.1667, 0.1643], ["C", 0.5, 0.5, 0.1643], ["C", 0.6667, 0.8333, 0.1643], ["C", 0.5, 1.0, 0.1643], ["C", 0.6667, 0.3333, 0.1643], ["C", 0.8333, 0.6667, 0.1643], ["C", 0.8333, 0.1667, 0.1643], ["Si", 1.0, 0.5, 0.2023], ["Si", 0.1667, 0.8333, 0.2023], ["Si", 0.0, 0.0, 0.2023], ["Si", 0.1667, 0.3333, 0.2023], ["Si", 0.3333, 0.6667, 0.2023], ["Si", 0.3333, 0.1667, 0.2023], ["Si", 0.5, 0.5, 0.2023], ["Si", 0.6667, 0.8333, 0.2023], ["Si", 0.5, 1.0, 0.2023], ["Si", 0.6667, 0.3333, 0.2023], ["Si", 0.8333, 0.6667, 0.2023], ["Si", 0.8333, 0.1667, 0.2023], ["C", 0.1667, 0.6667, 0.215], ["C", 0.3333, 0.0, 0.215], ["C", 0.1667, 0.1667, 0.215], ["C", 0.3333, 0.5, 0.215], ["C", 0.5, 0.8333, 0.215], ["C", 0.5, 0.3333, 0.215], ["C", 0.6667, 0.6667, 0.215], ["C", 0.8333, 0.0, 0.215], ["C", 0.6667, 0.1667, 0.215], ["C", 0.8333, 0.5, 0.215], ["C", 0.0, 0.8333, 0.215], ["C", 0.0, 0.3333, 0.215], ["H", 0.1667, 0.6667, 0.2365], ["H", 0.3333, 0.0, 0.2365], ["H", 0.1667, 0.1667, 0.2365], ["H", 0.3333, 0.5, 0.2365], ["H", 0.5, 0.8333, 0.2365], ["H", 0.5, 0.3333, 0.2365], ["H", 0.6667, 0.6667, 0.2365], ["H", 0.8333, 0.0, 0.2365], ["H", 0.6667, 0.1667, 0.2365], ["H", 0.8333, 0.5, 0.2365], ["H", 0.0, 0.8333, 0.2365], ["H", 0.0, 0.3333, 0.2365], ["Ca", 0.6442, 0.6324, 0.6101], ["O", 0.0268, 0.0969, 0.7422], ["O", 0.915, 0.7981, 0.827], ["O", 0.7913, 0.4706, 0.7565], ["Ca", 0.2486, 0.2654, 0.6137], ["O", 0.3158, 0.3432, 0.7386], ["O", 0.1652, 0.4992, 0.7475], ["O", 0.8396, 0.18, 0.9659], ["O", 0.1468, 0.7441, 0.8442], ["O", 0.7107, 0.6601, 0.919], ["Ca", 0.7103, 0.4465, 0.9015], ["Al", 0.9788, 0.8107, 0.6017], ["O", 0.8295, 0.1924, 0.7493], ["O", 0.7994, 0.301, 0.9188], ["Ca", 0.4814, 0.1447, 0.9357], ["O", 0.3412, 0.8791, 0.9197], ["Al", 0.0032, 0.9452, 0.654], ["O", 0.1426, 0.3354, 0.582], ["Al", 0.4971, 0.7899, 0.7121], ["O", 0.4849, 0.9883, 0.9675], ["O", 0.3831, 0.8157, 0.6287], ["O", 0.2146, 0.5318, 0.8079], ["O", 0.9611, 0.575, 0.8094], ["Al", 0.2403, 0.4368, 0.723], ["O", 0.9813, 0.2035, 0.7963], ["Al", 0.6763, 0.6702, 0.9528], ["O", 0.9793, 0.668, 0.6226], ["O", 0.5139, 0.8498, 0.6793], ["O", 0.3769, 0.3369, 0.653], ["O", 0.6697, 0.3214, 0.9665], ["Ca", 0.6595, 0.1936, 0.6135], ["O", 0.9843, 0.1606, 0.6228], ["Al", 0.7101, 0.7949, 0.752], ["O", 0.8707, 0.8639, 0.6264], ["Ca", 0.8852, 0.1382, 0.9145], ["Ca", 0.8793, 0.5729, 0.6629], ["O", 0.1757, 0.0229, 0.6414], ["O", 0.991, 0.4855, 0.5829], ["O", 0.2616, 0.8101, 0.7928], ["Al", 0.2162, 0.1581, 0.7452], ["O", 0.8039, 0.7109, 0.7374], ["O", 0.1572, 0.4412, 0.6306], ["O", 0.9399, 0.7917, 0.6754], ["Al", 0.9524, 0.6641, 0.8395], ["O", 0.2468, 0.1103, 0.7774], ["O", 0.671, 0.9749, 0.6291], ["Ca", 0.2846, 0.9262, 0.7532], ["O", 0.4745, 0.307, 0.9091], ["O", 0.6808, 0.8639, 0.722], ["O", 0.6987, 0.3609, 0.5832], ["Al", 0.564, 0.4419, 0.6576], ["O", 0.8551, 0.5902, 0.8685], ["Al", 0.8438, 0.0058, 0.6062], ["O", 0.3343, 0.678, 0.9662], ["O", 0.3857, 0.8138, 0.7341], ["Ca", 0.9149, 0.0209, 0.8286], ["O", 0.8256, 0.668, 0.9682], ["Ca", 0.959, 0.401, 0.7748], ["Ca", 0.8019, 0.6434, 0.7867], ["Al", 0.9061, 0.1023, 0.7671], ["O", 0.1324, 0.2005, 0.9211], ["O", 0.0574, 0.8771, 0.8987], ["Ca", 0.375, 0.4093, 0.9305], ["O", 0.144, 0.8344, 0.5842], ["Ca", 0.1396, 0.1016, 0.8816], ["Ca", 0.3363, 0.5323, 0.6615], ["Ca", 0.0096, 0.9047, 0.7141], ["O", 0.9566, 0.0413, 0.6773], ["O", 0.4761, 0.4831, 0.5843], ["O", 0.568, 0.6414, 0.767], ["O", 0.8058, 0.9191, 0.7775], ["Al", 0.8303, 0.3316, 0.953], ["O", 0.6937, 0.4647, 0.6321], ["Al", 0.583, 0.0091, 0.6598], ["Ca", 0.0077, 0.8211, 0.9418], ["Ca", 0.7245, 0.3001, 0.7132], ["O", 0.979, 0.4867, 0.9665], ["O", 0.8354, 0.6591, 0.5829], ["O", 0.9729, 0.9678, 0.5831], ["Ca", 0.3604, 0.6657, 0.7717], ["Ca", 0.9771, 0.2696, 0.66], ["Al", 0.1609, 0.6592, 0.8134], ["O", 0.8801, 0.3643, 0.6258], ["Al", 0.1488, 0.1672, 0.9546], ["O", 0.2536, 0.0642, 0.72], ["Al", 0.0062, 0.325, 0.6053], ["O", 0.6686, 0.8495, 0.5853], ["O", 0.732, 0.1439, 0.681], ["O", 0.0085, 0.0035, 0.9669], ["Al", 0.3376, 0.8307, 0.9526], ["O", 0.8942, 0.0248, 0.8766], ["Ca", 0.8637, 0.1031, 0.7111], ["O", 0.6026, 0.3981, 0.6903], ["O", 0.5071, 0.9985, 0.5841], ["Al", 0.509, 0.8532, 0.6029], ["Al", 0.8933, 0.6081, 0.7334], ["O", 0.4956, 0.1018, 0.649], ["O", 0.9147, 0.5195, 0.7054], ["Ca", 0.1589, 0.6365, 0.7133], ["Ca", 0.1794, 0.7735, 0.8881], ["O", 0.8393, 0.1605, 0.5839], ["Ca", 0.3237, 0.9906, 0.6149], ["O", 0.1796, 0.3312, 0.9679], ["O", 0.137, 0.4031, 0.694], ["O", 0.0699, 0.7498, 0.7385], ["Ca", 0.2115, 0.3055, 0.8046], ["O", 0.4084, 0.5947, 0.7107], ["O", 0.3127, 0.1673, 0.9653], ["O", 0.1819, 0.8305, 0.9675], ["O", 0.3328, 0.1578, 0.585], ["O", 0.5793, 0.6151, 0.6546], ["Ca", 0.5506, 0.5017, 0.7276], ["Ca", 0.7197, 0.8315, 0.6681], ["Ca", 0.1808, 0.643, 0.6111], ["Ca", 0.3445, 0.1435, 0.6755], ["O", 0.5186, 0.5169, 0.9663], ["O", 0.673, 0.82, 0.9664], ["Ca", 0.1844, 0.964, 0.8133], ["Al", 0.8446, 0.4936, 0.6059], ["O", 0.1576, 0.1311, 0.8362], ["Ca", 0.8349, 0.7887, 0.8816], ["O", 0.3696, 0.6968, 0.5828]]}, "definitions": "The barrier for holes is the channel's valence edge less the insulator's, and that for electrons is the insulator's conduction edge less the channel's. By our own rule, the glass's valence edge passes over one filled level for every 20 anions, which in oxides usually puts it 0.2 to 0.7 eV under the highest, and with nitrogen can put it further. Its conduction edge passes over up to as many empty levels that are spread over fewer than ten atoms.", "run_times": ["r²SCAN and HSE06 on the channel's crystal (8 atoms): 8 s on 16 vCPUs (Intel Xeon).", "melt, quench and vibrations of the glass with PET-MAD, 6 runs (121 atoms): 2,445 to 3,901 s each on 4 vCPUs (AMD EPYC).", "r²SCAN relaxation of the glass in the DFT code, 6 runs (121 atoms): 90 to 848 s each on 16 vCPUs (AMD EPYC).", "levels of the glass in the DFT code, once with HSE06 and twice with dielectric-dependent PBE0, 6 runs (121 atoms): 281 to 535 s each on 16 vCPUs (AMD EPYC, Intel Xeon).", "melt and quench of the insulator on the channel with PET-MAD, 10 runs (290 atoms): 707 to 3,096 s each on 16 vCPUs (AMD EPYC, Intel Xeon).", "r²SCAN relaxation of the stack in the DFT code, 10 runs (386 atoms): 170 to 411 s each on 16 vCPUs (AMD EPYC, Intel Xeon)."]}